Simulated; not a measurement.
{"formula": "CaY2CSb", "space_group": "P4/mmm", "property": "orbital make-up of the electronic states", "method": {"name": "r²SCAN, with Löwdin's projections of the states", "program": "our DFT code", "known_error": "In our tests on 61 crystals, our DFT code and VASP agreed within 0.05 eV on a centre and 1 point on a share nine times in ten, but another choice of orbitals often changes a share by 10 to 60% of itself, and typically moves a centre by 0.1 eV, or by 0.3 for an early metal's d and 0.7 for a metal's p."}, "notes": ["Our DFT code projects the states on free atoms' orbitals, made orthogonal by Löwdin's method, and our own script averages over energy, so counts and shares are approximate.", "A shell's centre is the mean energy of the middle 80% of its filled states, over all its element's atoms, and its marks are the means around their 10% and 90% points. Its count includes its share of the bonds, so a formally empty shell has one too.", "Energies are from the Fermi level, and states are counted down to −17 eV. A shell may have gaps between its marks, so its centre is a mean and needn't be a level. Weight in a distant band can pull a mark far out, and the centre too.", "Densities of states are of both spins, and are converged to about 5%, except beside narrow peaks and in dips. Those at the Fermi level are averaged over about 0.1 eV, so beside a steep edge they take in its tail.", "The rest of the states lies in shells that aren't named, such as most elements' outer s, or in no orbital, as between the atoms. Most metals' empty p shells aren't projected on, so their neighbours' counts and shares take in part of that weight.", "The empty d shell of Ca is projected on for the shares, and not for the counts.", "The d shells of Ca and Y are wide enough to take in part of the neighbours' states, so their weight in the filled states and at the Fermi level can be too high.", "These states are calculated without spin–orbit coupling, which would split Sb 5p."], "structure": {"cell": {"a": 4.871, "c": 4.951}, "sites": [["Ca", "1a", 0, 0, 0], ["Y", "2e", 0, 0.5, 0.5], ["C", "1b", 0, 0, 0.5], ["Sb", "1c", 0.5, 0.5, 0]], "relaxed_in": "r²SCAN", "starting_structure": "a calculated one from the Alexandria database"}, "values": {"filled_shells": {"Y 4d": {"electrons_per_atom": 2.1, "centre_eV": null, "lower_mark_eV": null, "upper_mark_eV": -0.4}, "C 2p": {"electrons_per_atom": 3.6, "centre_eV": -2.35, "lower_mark_eV": -3.8, "upper_mark_eV": -1.5}, "Sb 5s": {"electrons_per_atom": 1.6, "centre_eV": -10.14, "lower_mark_eV": -10.4, "upper_mark_eV": -9.7}, "Sb 5p": {"electrons_per_atom": 4.1, "centre_eV": -3.45, "lower_mark_eV": -4.4, "upper_mark_eV": -2.5}}, "states_at_the_fermi_level_per_eV_per_atom": 0.39, "mean_states_per_eV_per_atom_in_ranges_from_the_fermi_level": {"−1.5 to 0 eV": 0.21, "−0.3 to 0 eV": 0.34, "0 to 0.3 eV": 0.45, "0 to 1.5 eV": 0.82}, "shares_at_the_fermi_level_percent": {"Y 4d": 71, "Ca 3d": 14, "C 2p": 4, "Sb 5p": 3, "Sb 5s": 1, "the rest": 7}, "states_at_the_fermi_level_per_eV_per_atom_of_its_element": {"Ca 3d": 0.28, "Y 4d": 0.69, "C 2p": 0.083, "Sb 5s": 0.014, "Sb 5p": 0.056}}, "ground_state": {"method": "r²SCAN", "program": "our DFT code", "energy_above_hull_meV_per_atom": 87, "magnetic_order": "none"}, "notes_on_the_results": {"notes": ["Part of Y 4d lies far down, among the s bands, which pull its lower mark down to −8.1 eV, and can pull its centre too, which comes out at −2.82 eV, so neither is given as a value.", "Within 1.5 eV of the Fermi level the density of states, per eV and atom and averaged over about 0.1 eV, is highest (1.25) at the upper end of that range. Within 1.5 eV of the Fermi level it is lowest (0.11) at −0.75 eV."]}, "run_times": {"this_property": ["Our DFT code, r²SCAN single point with density of states, 2 runs (5 atoms, 7×7×7 k-mesh, 2,548-point k-mesh for the density of states): 18 to 32 s each on 4 vCPUs.", "Of these, the runs added for the analysis of the shells (methods run: r²SCAN) used 72 vCPU-seconds.", "Of these, the runs added for the analysis of the Fermi level (methods run: r²SCAN) used 2.1 vCPU-minutes.", "A calculation may also rest on runs that weren't added for it."]}}